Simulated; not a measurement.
{"formula": "KBiCuBr6", "space_group": "C2", "property": "relaxed structure and formation energy", "method": {"name": "r²SCAN+rVV10", "program": "dft"}, "notes": ["A learned potential took the relaxation's first steps, and DFT finished it. No distortion of lower symmetry was looked for, except any that an order of spins or orbitals brings, so the crystal may be unstable against one.", "The values with spin–orbit coupling rest on a further run, with no atom moved and the spins started along c. All the others leave it out. In our tests on four compounds of Pb, formation energies lay 0.12 eV per atom below measured enthalpies on average without the coupling, and 0.03 below with it.", "The hull is built from a list of measured and predicted phases of these elements, in the same method. Most of those were relaxed by a learned potential and then loosely by DFT, which in a few left the potential's cell as it was.", "In our tests the cohesive energies of 22 transition metals missed by 0.4 eV per atom on average, and a compound carries its elements' errors in proportion.", "Without spin–orbit coupling, which lowers free atoms of Tl, Pb, Bi and Po, the cohesive energy is too high.", "A label such as Br1 counts that element's sites, in the structure's order.", "The formation energy is relative to bcc K, rhombohedral Bi, fcc Cu and solid Br₂.", "Our list of phases has no other structure of this formula, so none was compared.", "r²SCAN binds monovalent Cu in halides too weakly against divalent Cu and the metal, by 0.3 to 0.5 eV for each Cu atom in our tests against measurement. So it makes the real CuCl, CuBr and CuI unstable, and halides with less Cu too stable.", "Its gap is called direct or indirect in the zone of the magnetic cell, which is twice as large as the crystal's primitive cell and folds its bands.", "Without a U, the gap in r²SCAN+rVV10 of a compound with moments on an open d shell can be several times too narrow.", "r²SCAN+rVV10 can choose the wrong magnetic order, or give one to a crystal that really has none."], "caution": "Some of these results are doubtful; see the notes after them.", "structure": {"cell": {"a": 7.369, "b": 11.785, "c": 6.932, "beta": 95.07}, "sites": [["K", "2a", 0, 0, 0], ["Bi", "2b", 0, 0.6636, 0.5], ["Cu", "2b", 0, 0.3184, 0.5], ["Br", "4c", 0.1245, 0.4629, 0.7278], ["Br", "4c", 0.1699, 0.1724, 0.6968], ["Br", "4c", 0.1938, 0.8052, 0.7616]], "relaxed_in": "r²SCAN+rVV10", "before_relaxation": {"source": "a calculated one from the Alexandria database", "space_group": "C2", "cell": {"a": 7.615, "b": 11.938, "c": 7.337, "beta": 96.23}, "sites": [["K", "2a", 0, 0, 0], ["Bi", "2b", 0, 0.6651, 0.5], ["Cu", "2b", 0, 0.319, 0.5], ["Br", "4c", 0.117, 0.4629, 0.7204], ["Br", "4c", 0.1748, 0.1742, 0.6814], ["Br", "4c", 0.185, 0.8037, 0.758]]}}, "values": {"formation_energy_eV_per_atom": -0.91, "energy_above_hull_meV_per_atom": 55, "cohesive_energy_eV_per_atom": 2.74, "band_gap_eV": 0.93, "gap_is_direct": false, "least_direct_gap_eV": 0.95, "density_g_per_cm3": 4.38, "volume_Å3_per_atom": 33.31, "magnetic_order": "antiferromagnetic", "kind_of_order_is_decided_in_this_method": false, "net_moment_μB_per_formula_unit": 0.0, "formation_energy_with_spin_orbit_eV_per_atom": -0.868, "band_gap_with_spin_orbit_eV": 0.85, "dimensions_of_bonding": 3, "is_polar": true, "nearest_neighbours_Å": {"Cu–Br": 2.45, "Bi–Br": 2.77, "K–Br": 3.23}, "neighbours": {"K": "6 Br (2 at 3.23, 2 at 3.24 and 2 at 3.25 Å) [KBr₆ octahedron, angles 79 to 103°]", "Bi": "6 Br (2 at 2.77, 2 at 2.89 and 2 at 2.95 Å) [BiBr₆ octahedron, angles 73 to 106°]", "Cu": "6 Br (2 at 2.45, 2 at 2.47 and 2 at 3.02 Å) [CuBr₆ octahedron, uneven bonds, angles 85 to 100°]", "Br1": "1 Cu at 2.45 Å, 1 Bi at 2.95 Å and 1 K at 3.24 Å", "Br2": "1 Cu at 2.47 Å, 1 Bi at 2.89 Å (Cu–Br–Bi 100°) and 1 K at 3.25 Å", "Br3": "1 Bi at 2.77 Å, 1 Cu at 3.02 Å and 1 K at 3.23 Å"}, "lowest_mixture_of_other_formulas": [{"formula": "K2BiBr5", "space_group": "Pnma", "share_of_atoms": 0.444, "formation_energy_eV_per_atom": -1.449, "structure_is_by_analogy": true}, {"formula": "CuBr2", "space_group": "C2/m", "share_of_atoms": 0.333, "formation_energy_eV_per_atom": -0.422, "structure_is_from": "the Materials Project"}, {"formula": "BiBr3", "space_group": "C2/m", "share_of_atoms": 0.222, "formation_energy_eV_per_atom": -0.814, "structure_is_from": "the Materials Project"}], "energy_above_that_mixture_meV_per_atom": 55}, "notes_on_the_results": {"notes": ["The lowest orders that were compared lie within 1 meV per magnetic atom of each other, so in this method the crystal would order only below about 10 K, if at all, unless other pairs of spins couple more strongly.", "Through its 6 Br, Bi shares edges with 3 Cu. Through its 6 Br, Cu shares edges with 3 Bi. That count leaves out K.", "The magnetic order is undecided, since the lowest states are too close to rank with confidence.", "The gap depends on the order: in r²SCAN+rVV10 and on the same k-points, another state, with a net moment of 1.0 μB per formula unit, has a gap that is 0.09 eV narrower."], "on_the_method": {"known_error": "On compounds with a large volume per atom in our tests, it missed measured formation enthalpies by 0.06 eV per atom and volumes by 1.7% on average. Its competing phases and elements may have used any of our builds. Put on one zero, their energies agreed within 0.13 meV per atom in nine of ten, but about one magnetic run in fifty ended in another state."}}, "run_times": {"relaxation_and_ground_state": ["The learned potential PET-MAD, first guess at the structure, which DFT may not use (9 atoms): 13 s on 4 vCPUs (AMD EPYC).", "r²SCAN+rVV10 single point, 2 runs (9 atoms): 17 s (72 k-points, light settings) and 38 s (36 k-points, spin-polarised) on 4 vCPUs (Intel Xeon).", "r²SCAN+rVV10 single point, 12 runs (spin-polarised): from 8 s (9 atoms, 80 k-points, light settings) to 37 s (18 atoms, 64 k-points) on 16 vCPUs, summing to 3.4 min.", "r²SCAN+rVV10 relaxation (9 atoms, 60 k-points, spin-polarised, 7 steps): 29 s on 16 vCPUs (Intel Xeon).", "r²SCAN+rVV10 single point with band energies, 4 runs (18 atoms, spin-polarised): from 26 s (24 k-points, bands at 12 k-points) to 2.0 min (64 k-points, bands at 92 k-points) on 16 vCPUs, summing to 4.0 min.", "r²SCAN+rVV10+SOC single point with band energies (18 atoms, 24 k-points, bands at 12 k-points): 92 s on 16 vCPUs (Intel Xeon).", "Together these used 2.6 vCPU-hours."]}}